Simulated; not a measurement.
{"formula": "Ba2Rh5Sb4", "space_group": "Fmmm", "property": "plasma frequency and Fermi velocity", "method": {"name": "r²SCAN", "program": "The DFT code and BoltzTraP2 26.3.1", "known_error": "In our tests on 28 metals, its plasma frequencies missed the measured ones by 13% in the median and were mostly too high, most of all in the magnets Fe and FeSn, at 1.7 and 2.6 times the measured."}, "notes": ["BoltzTraP2 interpolated the bands from 965 irreducible k-points. The sums over the Fermi surface are at 300 K, without spin–orbit coupling. The plasma frequency is Drude's, unscreened. All electrons are taken to have one mean free path λ, which isn't calculated. Correlations that make electrons heavier are left out."], "structure": {"cell": {"a": 6.01, "b": 11.033, "c": 15.411}, "sites": [["Ba", "8i", 0, 0, 0.3668], ["Rh", "4a", 0, 0, 0], ["Rh", "8e", 0.25, 0.25, 0], ["Rh", "8f", 0.25, 0.25, 0.25], ["Sb", "16m", 0, 0.1637, 0.1259]], "relaxed_in": "r²SCAN", "starting_structure": "a calculated one from the Alexandria database"}, "values": {"plasma_frequency_eV": 2.91, "rms_fermi_velocity_1e5_m_per_s": 3.63, "resistivity_times_mean_free_path_1e-16_ohm_m2": 23.2, "lowest_plasma_frequency_eV": 2.12, "highest_plasma_frequency_eV": 3.97, "resistivity_times_mean_free_path_along_best_axis_1e-16_ohm_m2": 13.4, "resistivity_times_mean_free_path_along_worst_axis_1e-16_ohm_m2": 42.3}, "ground_state": {"method": "r²SCAN", "program": "dft", "energy_above_hull_meV_per_atom": 92, "magnetic_order": "none"}, "notes_on_the_results": {"notes": ["The plasma frequency is 3.97 eV along c, 2.28 along a and 2.12 along b, with a root mean square of 2.91. On their own k-mesh, these sums have 0.57 states per eV and atom at the Fermi level.", "The resistivity times λ is 13.4 × 10⁻¹⁶ Ω m² along c, 32.0 along a and 42.3 along b, with a harmonic mean of 23.2."]}, "run_times": {"this_property": ["r²SCAN single point with band energies, 7 runs (11 atoms, 240 k-points): from 10 s (bands at 70 k-points) to 39 s (bands at 320 k-points) on 16 vCPUs, summing to 3.1 min.", "BoltzTraP2, band interpolation and Boltzmann transport, 4 runs (11 atoms, 7 bands): from 3 s (70 irreducible k-points) to 6 s (965 irreducible k-points) on 4 vCPUs (Intel Xeon), summing to 16 s.", "Together these used 51 vCPU-minutes."]}}